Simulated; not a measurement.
{"formula": "Fe2SeS", "space_group": "P4mm", "property": "band gap", "method": {"name": "HSE06, without phonons or spin–orbit coupling", "program": "The DFT code for HSE06 without symmetry, with its own PAW data, and the DFT code for the rest", "known_error": "In our tests on 44 magnetic insulators of 3d metals, HSE06 missed the measured gap, mostly an edge of absorption, by 0.7 eV on average, and was usually too wide."}, "notes": ["Whether the gap is direct is judged in the zone of the magnetic cell, which is twice as large as the crystal's primitive cell and folds its bands.", "HSE06 can open a false gap in a magnetic chalcogenide, pnictide or intermetallic compound of V, Cr, Fe, Co or Ni that is really a metal, or make a real gap far too wide: in one of our tests three times the measured one.", "The remaining notes are on the crystal's structure and ground state.", "In square sheets of Fe in tetrahedra, r²SCAN gives moments that are too large, and often a gap. Real crystals with such sheets are mostly metals, with smaller moments or, as in FeSe and LiFeAs, no magnetic order.", "r²SCAN+rVV10 can choose the wrong magnetic order, or give one to a crystal that really has none."], "caution": "The crystal's structure or ground state is in some doubt; see the notes after the results.", "values": {"band_gap_eV": 2.04, "gap_type": "indirect", "least_direct_gap_eV": 2.17}, "structure": {"cell": {"a": 3.865, "c": 5.262}, "sites": [["Fe", "2c", 0.5, 0, 0], ["Se", "1a", 0, 0, 0.277], ["S", "1b", 0.5, 0.5, 0.7658]], "relaxed_in": "r²SCAN+rVV10", "starting_structure": "a calculated one from the Open Quantum Materials Database"}, "ground_state": {"method": "r²SCAN+rVV10", "program": "dft", "energy_above_hull_meV_per_atom": 0, "band_gap_eV": 0.6, "magnetic_order": "antiferromagnetic"}, "notes_on_the_results": {"notes": ["HSE06 was run without symmetry, from five starts, in each of which it was first converged with the atoms moved at random by about 0.03 Å in each coordinate.", "Three of them reached the state that is given.", "That state lies 9.2 meV per atom below the one that HSE06 reaches from the usual start, with symmetry, on the same structure.", "Further starts, or a larger cell, might reach a lower state.", "The structure wasn't relaxed in HSE06's state, and any distortion would change the gap.", "If that state has less symmetry than the structure, an edge may lie at only some of the k-points that the structure makes equivalent.", "The remaining notes are on the crystal's structure and ground state.", "In its magnetic order, a distortion strains the crystal by up to 2.3%, which is averaged out in the structure that is given."]}, "run_times": {"this_property": ["HSE06 single point with band energies (8 atoms, 48 k-points, bands at 6 k-points, spin-polarised): 47 s on 16 vCPUs (AMD EPYC).", "HSE06 single point with band energies (8 atoms, 48 k-points, spin-polarised, from the usual start, bands at 6 k-points): 34 s on 16 vCPUs (Intel Xeon).", "HSE06 search for a lower state (8 atoms, 48 k-points, spin-polarised, without symmetry, with all 5 starts and their SCFs on moved atoms, bands at 10 k-points): 11 min on 16 vCPUs (Intel Xeon).", "Together these used 3.4 vCPU-hours."]}}